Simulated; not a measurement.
{"film": "amorphous In–Ga oxide (In:Ga = 2:1)", "defect": "an added H₂ molecule", "series": "H₂ molecules in amorphous In–Ga oxide (In:Ga = 2:1), from site to site", "method": "Plane-wave PAW DFT in our DFT code, at the one k-point (¼, ¼, ¼) and at the film's own fixed lattice. r²SCAN found the structures, with the middle of a smooth cutoff at 330 eV in the searches and then at 540 eV. HSE06, DD-PBE0 and HISS are single points at those structures, at 510 eV. DD-PBE0 has 1/ε∞ = 0.259 of exact exchange, by the film's calculated ε∞, and HISS is a double range-separated hybrid. An even number of electrons was relaxed without spin, and then tested for a lower magnetic state in r²SCAN, but in the hybrids only at saddles with a narrow gap. \"HSE06, relaxed\" is no single point, but has each structure converged again in HSE06. At each charge DFT relaxed starting structures about the site, and for a full shell that stayed there a learned potential proposed more. The lowest form at the site was taken, which needn't be the lowest in the cell. Where hops were searched, it then settled, step by step, into any lower minimum that it reaches with its electrons kept, either over less than 0.2 eV or, if that minimum is no hop away, by a way no higher than its lowest hop. Values are for the settled form unless they say otherwise. Only intact H₂ was searched, and a split pair may lie lower. Its turning is treated as a harmonic vibration, which is crude in a wide void. A formation energy has the Fermi level at the conduction edge, counts O from ½O₂ and H from ½H₂ at rest, and has Kumagai and Oba's correction for a charge's images. A level (q/q′) is the Fermi level at which those charges tie. Levels are counted from the same method's conduction edge in the perfect cell, with its atoms at rest, so a negative one is in the gap and a positive one in the band. That edge is at Γ, from a 2×2×2 mesh. Electrons that spread over more than a quarter of the atoms are the band's, and give no value. Atoms' shares and charges, lengths and harmonic wavenumbers are r²SCAN's. A free energy adds the ideal gas and three modes for each atom that comes or goes, and no other change in the film's vibrations or edges. To see whether the glass itself had relaxed, each full shell's form was undone, with any missing O put back in the best of up to 25 holes. A form one hop away wasn't, and may include such a gain. It's the end of one of the lowest few hops, and others may end lower. In, Ga and Zn count as bonded to O within 2.65, 2.35 and 2.5 Å, and to H within 2.45, 2.2 and 2.25. A bond to O is broken or made if it passes that by 0.15 Å on both sides. Coordinates are in Å from the O, the vacant site, the H or the middle of two H.", "film's_making": "The film is modelled by 8 cubic, periodic and stoichiometric cells of 180 atoms, with no surface and no hydrogen of their own. A learned potential cooled each from a melt, at 10 K/ps from 1,900 to 700 K, at no pressure. r²SCAN relaxed the cells to zero pressure, though a cube keeps a shear stress of about 1 GPa, and aged them: it put a vacancy (neutral, and +2) or a proton at each O, or a hydride beside each metal atom, relaxed, undid that and relaxed again, and kept any form that was over 0.04 eV lower with no O–O or metal–metal bond. A wider search can still find lower ones. A sputtered or ALD film isn't made so, and its structure may differ.", "known_errors": "At 34 sites r²SCAN's search was repeated with twice the effort and another seed. Of their 60 forms, 49 kept their energy within 0.05 eV. Seven came out lower, by up to 0.4 eV (about 30% of r²SCAN's gap), and four higher, by up to 0.75. Forms in five compositions were relaxed again in cells eight times as large, in r²SCAN at the lower cutoff and with no new search. Some bare vacancies then gave their electrons to the band, and fell by 0.4 to 1.5 eV (30% of r²SCAN's gap or more), so the small cell can hold forms that a film wouldn't. They were all three neutral ones whose filled level lay within 0.3 eV of the conduction edge, three of 13 from there to 0.7, and seven of nine at +1 within 0.6, but none of 13 deeper forms. With electrons kept at the defect, 39 levels moved by 0.05 eV (root mean square; 4% of that gap), and 81 formation energies by 0.06, but 20 others, in which more than five atoms move over 0.5 Å, by 0.18 (15%). At the same structures, 16 r²SCAN levels differed in VASP by 0.04 eV, and 40 formation energies by 0.07 (root mean squares; 3 and 5% of the gap). From each method's conduction edge, 29 levels lay on average 0.57 eV higher in r²SCAN than in the RPA with G₀W₀'s edge, and 0.40 higher in HSE06 (19 and 14% of G₀W₀'s gap). DD-PBE0's and HISS's differed from the RPA's by 2 and 5% of it (root mean squares), though their gaps are 17% wider.", "lab_check": "We found no measured energy of H₂ in such a film, so that is unchecked. In crystalline ZnO, r²SCAN's harmonic H–H stretch was 1.4% under the one that measured lines imply.", "cell": {"atoms": "In48 Ga24 O108", "side_Å": 13.15, "film's_density_g/cm³": 6.44}, "site": "cell 2, site 76, an O that was chosen beside its cell's widest void", "cell's_gap_eV": {"r²SCAN": 1.54, "HSE06": 2.53, "DD-PBE0": 3.31, "HISS": 3.49, "HSE06, relaxed": 2.58}, "charges": [{"charge": "0", "starting_structures": "33, of which 4 went to another place or bonding", "hydrogen_is": "H₂", "hydrogen": [{"nearest_O_Å": 2.211, "other_H_Å": 0.745, "Bader_charge_e": -0.03}, {"nearest_O_Å": 2.099, "other_H_Å": 0.745, "Bader_charge_e": 0.01}], "from_the_chosen_site_Å": 2.48, "film's_change": {"furthest_move": "In by 0.41 Å", "bonds_broken": "1 In–O", "bonds_made": "1 In–O"}, "atoms_within_3.5_Å_xyz": "H -0.22 -0.27 0.12; H 0.22 0.27 -0.12; O 1.90 1.22 -0.95; O -1.49 -1.86 -0.74; O 1.67 -1.20 1.56; In -2.42 -0.05 -0.99; O 0.14 1.88 1.90; O -2.48 0.39 1.09; O 0.69 -0.84 -2.64; O -1.29 1.28 -2.39; Ga -1.44 1.06 2.45; In 1.86 0.70 2.31; In 0.45 2.51 -1.74; Ga 2.40 -0.01 -2.43; In -0.19 -2.63 -2.17", "H's_wavenumbers_cm⁻¹": [4306, 649, 563, 456, 422, 284], "formation_energy_eV": {"r²SCAN": 0.32, "HSE06": 0.44, "DD-PBE0": 0.43, "HISS": 0.41, "HSE06, relaxed": 0.44}, "to_add_for_a_free_energy_eV": {"for its H, against 0.05 bar of H₂": {"100 °C": 0.62, "250 °C": 0.83, "400 °C": 1.04}}}], "note_on_the_runs": "A run of rough relaxations has up to four, with the time of all and the steps of the longest.", "run_times": ["rough r²SCAN relaxations of a search, in our DFT code, 6 runs (180 to 182 atoms): 46 to 352 s each on 8 vCPUs (AMD EPYC).", "relaxations with a learned potential, and not DFT (182 atoms): 7 s on one shared H100.", "rough r²SCAN relaxations of a search, in our DFT code, 5 runs (180 to 182 atoms): 85 to 1,979 s each on 4 vCPUs (AMD EPYC, Intel Xeon).", "r²SCAN relaxation and single point, in our DFT code, 3 runs (180 to 182 atoms): 221 to 396 s each on 8 vCPUs (AMD EPYC, Intel Xeon).", "single points in HSE06, DD-PBE0, HISS, with the search for lower states, in our DFT code (182 atoms): 55 s on one H100.", "HSE06 relaxation and single point, in our DFT code (182 atoms): 35 s on one H100.", "r²SCAN force constants by finite differences, in our DFT code (182 atoms): 384 s on 8 vCPUs (AMD EPYC).", "the molecule H₂ in each method, in our DFT code (2 atoms): 61 s on one H200.", "single points in HSE06, DD-PBE0, HISS, with the search for lower states, in our DFT code (180 atoms): 37 s on one H200.", "HSE06 relaxation and single point, in our DFT code (180 atoms): 24 s on one H200.", "single points in r²SCAN, HSE06, DD-PBE0, HISS, with the search for lower states, in our DFT code (180 atoms): 130 s on one H200.", "single points in HSE06, with the search for lower states, in our DFT code (180 atoms): 37 s on one H200."]}